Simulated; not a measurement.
{"formula": "SrU2S5", "space_group": "P2_1/c", "property": "lattice thermal conductivity", "of": {"temperature_K": 600}, "method": {"name": "the phonons' Boltzmann equation with three-phonon, four-phonon and isotope scattering but none by spins, and wave-like tunnelling between branches, on forces from r²SCAN", "program": "The DFT code, phono3py 4.13 and FourPhonon 1.3, with our own scripts for the force constants", "known_error": "Our test against measurement left out runs that failed such a check."}, "notes": ["The crystal is taken as perfectly ordered, and any mixing of its elements on one kind of site, as in a solid solution, would usually lower the conductivity, and greatly if their masses differ widely.", "The forces are those of the ferromagnetic state that was calculated, at 0 K. Heat that the spins carry is left out, and so is their scattering of phonons. That scattering would lower the lattice's part, above all where the spins are disordered. In our test at 300 K, MnF₂, MnO and MnTe, and NiO and Fe₂O₃ with a U, came out at 0.7 to 1.4 times their measured conductivities, but Cr₂O₃ at 3.4 times.", "An element's sites are numbered in the order in which the structure lists them.", "Wavevectors q are in the reciprocal axes of the conventional cell.", "The vibrations are calculated without spin–orbit coupling, which can shift them with such heavy atoms.", "The remaining notes are on the crystal's structure and ground state.", "A partly filled 5f shell has several states in r²SCAN, and a calculation can end in one that is up to 0.1 eV per atom above the lowest, with another gap and another ranking of the magnetic orders.", "The ground state's moments on uranium are the spins alone, without the orbital moments that spin–orbit coupling brings. The real moments on uranium, and their order, may be quite different, or they may vanish.", "r²SCAN puts the filled 5f levels of uranium too high and the empty ones too low, so the real gap may be much wider than r²SCAN's.", "The ground state's band edges weren't searched for again with spin–orbit coupling, so its gap with that may be too wide. The ground state's two gaps alone don't show whether spin–orbit coupling has inverted the bands.", "r²SCAN can choose the wrong magnetic order, or give one to a crystal that really has none."], "caution": "Some of these results are doubtful; see the notes after them.", "structure": {"cell": {"a": 8.287, "b": 7.511, "c": 11.816, "beta": 90.37}, "sites": [["Sr", "4e", 0.007, 0.0435, 0.3282], ["U", "4e", 0.2505, 0.5676, 0.4925], ["U", "4e", 0.4979, 0.5179, 0.1783], ["S", "4e", 0.0375, 0.1746, 0.0808], ["S", "4e", 0.2667, 0.692, 0.7154], ["S", "4e", 0.2749, 0.1641, 0.8117], ["S", "4e", 0.2836, 0.5448, 0.9984], ["S", "4e", 0.4594, 0.1584, 0.1004]], "relaxed_in": "r²SCAN", "starting_structure": "a calculated one from the Materials Project"}, "values": {"conductivity_W_per_m_K": null}, "ground_state": {"method": "r²SCAN", "program": "dft", "energy_above_hull_meV_per_atom": 0, "magnetic_order": "ferromagnetic"}, "notes_on_the_results": {"notes": ["The conductivity isn't settled, since the fitted force constants miss the harmonic forces by 5.5%, where the limit is 5%. That is a failure of the fit, which in a magnet or a metal can come of the electrons changing their state as the atoms move.", "The fitted force constants miss the cubic forces by 36.3%, where the limit is 25%. That is a failure of the fit, which in a magnet or a metal can come of the electrons changing their state as the atoms move. The solution itself came to 0.92 W/(m K), as a mean over directions. That and the figures below may be far off, and count as no values. The force constants were fitted to the forces in 68 randomly displaced supercells, without the long-range forces of Born charges, for which the crystal's gap in r²SCAN is too narrow.", "By direction, the solution came to 0.86 W/(m K) along a, 0.93 along b and 0.98 along c.", "The heat capacity is 1.77 MJ/(m³ K). In displacements as large as classical thermal motion's, the cubic forces are 25% of the harmonic ones. The strongest bonds set that figure, which says little of a loosely held atom. Over all the modes, most of which carry little heat, the phonons' widths are on average 5.2% of their frequencies. Four-phonon collisions make 7% of the scattering of those that carry the heat.", "Half of the heat is carried by phonons below 33 cm⁻¹, and nine tenths below 89, in a spectrum that reaches 307. Half is carried by free paths of over 16 nm, in modes that hold 0.47% of the heat capacity. Half is carried by phonons that are faster than 2.1 km/s, and half by those that live longer than 7.2 ps. These medians follow whichever modes still carry the heat, so more scattering can raise them.", "By frequency, in steps of 20 cm⁻¹ from zero, the shares of the heat are 14, 49, 19, 5, 5 and 3%, with 4% above 120. By branch, counted from the lowest at each wavevector, the first 6 carry 27, 24, 22, 3, 4 and 1%, and the other 90 together 18%.", "These are the 8 modes with the largest shares of the heat on this mesh of 175 wavevectors, each with its number of equivalent wavevectors, its frequency, speed and lifetime, and their joint share: branch 3 at q = (0, 0, 1/5), ×2, 22 cm⁻¹, 3.7 km/s, 23 ps, 4.4%; branch 3 at q = (1/5, 0, 0), ×2, 34 cm⁻¹, 4.0 km/s, 10 ps, 3.5%; branch 3 at q = (0, 1/7, 1/5), ×4, 33 cm⁻¹, 3.5 km/s, 9.6 ps, 3.3%; branch 3 at q = (0, 1/7, 0), ×2, 26 cm⁻¹, 4.0 km/s, 12 ps, 3.3%; branch 1 at q = (0, 0, 1/5), ×2, 13 cm⁻¹, 2.2 km/s, 45 ps, 3.1%; branch 1 at q = (0, 1/7, 0), ×2, 14 cm⁻¹, 2.1 km/s, 32 ps, 2.4%; branch 2 at q = (1/5, 1/7, 0), ×4, 23 cm⁻¹, 2.2 km/s, 15 ps, 2.3%; branch 1 at q = (0, 1/7, 1/5), ×4, 19 cm⁻¹, 2.2 km/s, 14 ps, 2.0%. The modes nearest Γ also stand for the longer waves that the mesh misses, so their shares, and those of the lowest frequencies, depend on the mesh.", "It would be 6% higher without four-phonon scattering, the same with one isotope of each element, and the same by relaxation times, which treat every collision as resisting the flow. Tunnelling between modes gives 28% of it, or 0.25 W/(m K), which is left out of the shares of the heat above. Our own correction for the longest sound waves, which phono3py's mesh samples poorly, gives 13% of the conductivity. In grains of 100 nm, whose walls scatter every phonon, it is 0.79 W/(m K), or 86% as much. That includes 0.25 W/(m K) of tunnelling, which was calculated again with the walls' scattering added to the modes' widths. Of the heat in those grains, tunnelling aside, half is carried below 37 cm⁻¹ and nine tenths below 95, and the lowest three branches carry 68%. With tunnelling, the conductivity within such a grain is 0.73 W/(m K) along a, 0.80 along b and 0.82 along c. Tunnelling isn't calculated again for the mean values without four-phonon scattering and with one isotope of each element, but is held at 0.25 W/(m K).", "By the fitted force constants, the lowest optical mode at Γ is 50 cm⁻¹, moving the atoms mostly along b, with 86% of its kinetic energy on U (74% on U2 and 13% on U1); and the lowest mode of the waves that double the cell, at q = (0, 0, 1/2), is 30 cm⁻¹, moving the atoms mostly along b, with 69% of its kinetic energy on U (38% on U2 and 31% on U1), 19% on S and 12% on Sr. Under 40 cm⁻¹ the fit can be off by tens of cm⁻¹, and can hide a weak instability. A mode can be low because its atoms are heavy, so these shares needn't show which atom is held most loosely.", "At 600 K its phonons are strongly damped. Heat then also shifts their frequencies, which is left out, and can change the value by a third or more.", "Its stability wasn't tested further by a spectrum from frozen waves."]}, "run_times": {"this_property": ["Drawing of randomly displaced supercells: 3 s on 4 vCPUs (Intel Xeon).", "r²SCAN single point, 34 runs (160 atoms, spin-polarised): from 31 min to 2.1 h (both of those: 18 k-points) on 32 vCPUs (Intel Xeon), summing to 30 h.", "r²SCAN single point, 39 runs (spin-polarised): from 6.9 min (96 atoms, 18 k-points) to 2.1 h (128 atoms, 20 k-points) on 16 vCPUs, summing to 27 h.", "r²SCAN single point, unfinished (160 atoms, 18 k-points, spin-polarised): 5.0 h on 32 vCPUs (Intel Xeon).", "phono3py and FourPhonon, phonon Boltzmann transport with three-phonon scattering and randomly sampled four-phonon processes, after a fit of force constants to given forces (32 atoms, 175 three-phonon q-points): 8.9 min on 16 vCPUs (Intel Xeon).", "Together these used 1557 vCPU-hours."]}}